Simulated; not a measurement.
{"formula": "Cs2RbVBr6", "space_group": "Fm-3m", "property": "effective masses", "method": {"name": "r²SCAN+U+rVV10 without spin–orbit coupling or phonons, as the bare bands' conductivity masses, averaged over each edge's carriers at 300 K", "program": "The DFT code and BoltzTraP2 26.3.1"}, "notes": ["The distance to the next band is the least at one k-point, among the states within 0.1 eV of the edge.", "The masses are averaged over magnetic domains.", "A density-of-states mass is that of one band with both spins which would hold as many carriers.", "The moments are held in their order, which a real crystal may have lost at 300 K. Another order, even of nearly the same energy, can halve or double a heavy mass.", "These masses can depend strongly on the U, and with the same U two codes differed by a quarter in one of our tests. Real carriers in such a crystal may hop as small polarons, which are left out.", "The remaining notes are on the crystal's structure and ground state.", "In our tests on five chlorides and bromides, the gap in r²SCAN with a U was up to 1.5 eV too narrow.", "r²SCAN+U+rVV10 can choose the wrong magnetic order, or give one to a crystal that really has none."], "caution": "Some of these results are doubtful; see the notes after them.", "structure": {"cell": {"a": 11.399}, "sites": [["Cs", "8c", 0.25, 0.25, 0.25], ["Rb", "4a", 0, 0, 0], ["V", "4b", 0.5, 0.5, 0.5], ["Br", "24e", 0.2772, 0, 0]], "relaxed_in": "r²SCAN+U+rVV10 (U = 1 eV on V)", "starting_structure": "a calculated one from the Alexandria database"}, "values": {"electron_mass_mₑ": 15, "electron_density_of_states_mass_mₑ": 4.8, "effective_density_of_conduction_states_at_300_K_per_cm3": 2.6e+20, "conduction_bottom_at": "Γ", "distance_to_the_next_conduction_band_of_its_spin_eV": 1.17, "distance_to_the_conduction_bottom_of_the_other_spin_eV": 1.19, "hole_mass_mₑ": 8.6, "hole_density_of_states_mass_mₑ": 7.1, "effective_density_of_valence_states_at_300_K_per_cm3": 4.7e+20, "valence_top_at": "X", "distance_to_the_next_valence_band_of_its_spin_eV": 0.01, "distance_to_the_valence_top_of_the_other_spin_eV": 0.31}, "ground_state": {"method": "r²SCAN+U+rVV10", "program": "dft", "energy_above_hull_meV_per_atom": 39, "magnetic_order": "ferromagnetic", "kind_of_order_is_decided_in_this_method": false}, "notes_on_the_results": {"notes": ["The gap of these bands, 1.52 eV, is well under HSE06's, 2.87, but HSE06 can overstate the gaps of such compounds, so either may be the nearer.", "The remaining notes are on the crystal's structure and ground state.", "The magnetic order is undecided, since the lowest states are too close to rank with confidence. The spins lie 8.1 Å or more apart and hardly couple, so they would be paramagnetic at all but the lowest temperatures.", "The gap depends on the order: in r²SCAN+U+rVV10 and on the same k-points, another state, with opposed spins and no net moment, has a gap that is 0.09 eV wider."], "on_the_method": {"known_error": "We have no test on magnets or on bands as narrow as its electrons' and holes', whose masses depend strongly on the functional and the U, and whose real carriers often hop as small polarons."}}, "run_times": {"this_property": ["r²SCAN+U+rVV10 single point with band energies, 5 runs (10 atoms, 128 k-points, spin-polarised): from 10 s (bands at 7 k-points) to 68 s (bands at 320 k-points) on 16 vCPUs (Intel Xeon), summing to 2.9 min.", "BoltzTraP2, band interpolation and Boltzmann transport (10 atoms, 9 bands, 120 irreducible k-points): 4 s on 4 vCPUs (AMD EPYC).", "Together these used 47 vCPU-minutes."]}}